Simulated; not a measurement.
{"formula": "Li2Pd(OH)6", "space_group": "P-3", "property": "refractive index and optical absorption", "method": {"name": "r²SCAN+rVV10 by independent particles, moved to HSE06's gap, without excitons, local fields, phonons or spin–orbit coupling", "program": "dft", "known_error": "In our tests on 54 crystals with direct gaps over 1.2 eV, it missed the refractive index measured below the gap by 3% on average, while Abbe numbers were about a quarter too high, and absorption near the edge was often only half the measured."}, "notes": ["Local fields would lower the index and the absorption most for light polarised perpendicular to its layers. In our tests on four layered semiconductors, that index less the one within the layers was 0.2 to 0.6 too high, so a large birefringence may be half the real one, and a small one many times too small or of the wrong sign.", "If this gap lies between the filled and the empty d levels of Pd, excitations within that shell can absorb light far below it.", "The onsets share the error of HSE06's gap. We have no test on such crystals, and in our tests on nine compounds of Pd, Pt or Ir without moments, none an oxide, fluoride or chloride, HSE06 missed the measured gap by 0.3 eV on average, either way.", "The remaining notes are on the crystal's structure and ground state.", "In our tests on compounds of Rh, Ir, Pd, Pt or Au with oxygen or a halogen, the gap in r²SCAN+rVV10 was typically 30 to 50% narrower than HSE06's, which may itself be too wide."], "structure": {"cell": {"a": 5.277, "c": 4.47}, "sites": [["Li", "2d", "1/3", "2/3", 0.0444], ["Pd", "1a", 0, 0, 0], ["O", "6g", 0.0088, 0.3228, 0.7585], ["H", "6g", 0.1433, 0.3607, 0.5924]], "relaxed_in": "r²SCAN+rVV10", "starting_structure": "a calculated one, made by putting other elements into a structure from the Materials Project or the Crystallography Open Database and relaxing it with the learned potential PET-OMat"}, "values": {"refractive_index_at_long_wavelengths": 1.96, "electronic_permittivity": 3.84, "refractive_index_at_589_nm": 2.02, "birefringence_at_long_wavelengths": 0.005, "birefringence_at_589_nm": 0.001, "abbe_number": 20, "onset_of_direct_absorption_at_1_per_μm_eV": 4.16, "onset_above_band_gap_eV": 0.29, "onset_of_direct_absorption_at_10_per_μm_eV": 4.4, "direct_absorption_at_589_nm_per_μm": 0, "efficiency_of_an_ideal_solar_cell_0.5_μm_thick_by_direct_absorption_percent": 0.0}, "ground_state": {"method": "r²SCAN+rVV10", "program": "dft", "energy_above_hull_meV_per_atom": 0, "magnetic_order": "none"}, "notes_on_the_results": {"notes": ["Every transition is moved up by 1.44 eV, which makes the least direct gap 3.92 eV, as in HSE06. The band gap in HSE06 is 3.86 eV, and without phonons nothing is absorbed between the two.", "The transition across r²SCAN+rVV10's least direct gap, at L, is forbidden or nearly so: its Kane energy 2|p|²/m is under 0.01 eV. The first transition at that point whose mean Kane energy is 1 eV or more lies 1.35 eV higher.", "The polarisations' onsets lie close together: their spread, from where one reaches 1 per μm to where all do, is 0.03 eV.", "Up to 11 eV, the mean ε₂, smoothed by 0.1 eV, has peaks of 2.3 at 4.6 eV, 8.1 at 5.5 eV, 6.6 at 6.6 eV and 1.7 at 10.3 eV."]}, "run_times": {"this_property": ["HSE06 single point with band energies (15 atoms, 96 k-points, bands at 1 k-point): 35 s on 16 vCPUs (AMD EPYC 7R43).", "r²SCAN+rVV10 single point with independent-particle optics (15 atoms, 162 k-points, 70 bands, k·p interpolation between the k-points): 32 s on 4 vCPUs (Intel Xeon).", "r²SCAN+rVV10 single point with independent-particle optics (15 atoms, 162 k-points, 1 k-point for the optics, 24 empty bands): 7 s on 4 vCPUs (AMD EPYC).", "Together these used 12 vCPU-minutes."]}}